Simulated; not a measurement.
{"formula": "La2ON", "space_group": "P-3m1", "property": "plasma frequency and Fermi velocity", "method": {"name": "r²SCAN", "program": "The DFT code and BoltzTraP2 26.3.1", "known_error": "In our tests on 28 metals, its plasma frequencies missed the measured ones by 13% in the median and were mostly too high, most of all in the magnets Fe and FeSn, at 1.7 and 2.6 times the measured."}, "notes": ["BoltzTraP2 interpolated the bands from 357 irreducible k-points. The sums over the Fermi surface are at 300 K, without spin–orbit coupling. The plasma frequency is Drude's, unscreened. All electrons are taken to have one mean free path λ, which isn't calculated. Correlations that make electrons heavier are left out."], "values": {"plasma_frequency_eV": 3.35, "rms_fermi_velocity_1e5_m_per_s": 4.13, "resistivity_times_mean_free_path_1e-16_ohm_m2": 18.4, "lowest_plasma_frequency_eV": 2.74, "highest_plasma_frequency_eV": 4.33, "resistivity_times_mean_free_path_along_best_axis_1e-16_ohm_m2": 10.7, "resistivity_times_mean_free_path_along_worst_axis_1e-16_ohm_m2": 28.7}, "structure": {"cell": {"a": 3.613, "c": 6.231}, "sites": [["La", "2d", "1/3", "2/3", 0.2566], ["O", "1a", 0, 0, 0], ["N", "1b", 0, 0, 0.5]], "relaxed_in": "r²SCAN", "starting_structure": "a calculated one from the Alexandria database"}, "ground_state": {"method": "r²SCAN", "program": "dft", "energy_above_hull_meV_per_atom": 91, "magnetic_order": "none"}, "notes_on_the_results": {"notes": ["The plasma frequency is 2.74 eV in the ab plane and 4.33 along c, with a root mean square of 3.35. On their own k-mesh, these sums have 0.44 states per eV and atom at the Fermi level.", "The resistivity times λ is 28.7 × 10⁻¹⁶ Ω m² in the ab plane and 10.7 along c, with a harmonic mean of 18.4.", "The remaining notes are on the crystal's structure and ground state.", "The crystal lies 91 meV per atom above another structure of this formula, one from Alexandria in space group R-3m."]}, "run_times": {"this_property": ["r²SCAN single point with band energies, 3 runs (4 atoms, 847 k-points): from 12 s (bands at 357 k-points) to 16 s (bands at 147 k-points) on 4 vCPUs (Intel Xeon), summing to 40 s.", "BoltzTraP2, band interpolation and Boltzmann transport, 2 runs (4 atoms, 2 bands): 4 s (147 irreducible k-points) and 4 s (357 irreducible k-points) on 4 vCPUs (AMD EPYC).", "Together these used 3.2 vCPU-minutes."]}}